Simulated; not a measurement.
{"formula": "RaAlH5", "space_group": "Pna2_1", "property": "relaxed structure and formation energy", "method": {"name": "r²SCAN", "program": "dft", "known_error": "On compounds other than oxides and halides in our tests, it missed measured formation enthalpies by 0.06 eV per atom and volumes by 1.6% on average."}, "notes": ["A learned potential took the relaxation's first steps, and DFT finished it. No distortion of lower symmetry was looked for, except any that an order of spins or orbitals brings, so the crystal may be unstable against one.", "The values with spin–orbit coupling rest on a further run, with no atom moved. All the others leave it out.", "The hull is built from a list of measured and predicted phases of these elements, in the same method. Most of those were relaxed by a learned potential and then loosely by DFT, which in a few left the potential's cell as it was.", "The formation energy leaves out zero-point energy, which matters with so much hydrogen.", "A label such as H1 counts that element's sites, in the structure's order.", "The formation energy is relative to bcc Ra, fcc Al and H₂ molecules.", "Rough estimates, from structures that learned potentials relaxed, put some other structures of this formula higher, and DFT didn't calculate them.", "Nearly all the compounds of Ra from which the hull is built are copies of like elements' compounds, so a missing competing phase is likelier than usual.", "Radium has no stable isotope, so this crystal is radioactive.", "The gap in r²SCAN is typically 20 to 30% too narrow, by our tests."], "values": {"formation_energy_eV_per_atom": -0.412, "energy_above_hull_meV_per_atom": 0, "cohesive_energy_eV_per_atom": 2.8, "band_gap_eV": 3.31, "gap_is_direct": false, "least_direct_gap_eV": 3.55, "density_g_per_cm3": 4.88, "volume_Å3_per_atom": 12.54, "magnetic_order": "none", "formation_energy_with_spin_orbit_eV_per_atom": -0.412, "band_gap_with_spin_orbit_eV": 3.31, "least_direct_gap_with_spin_orbit_eV": 3.55, "dimensions_of_bonding": 3, "is_polar": true, "nearest_neighbours_Å": {"Al–H": 1.69, "Ra–H": 2.76}, "neighbours": {"Ra": "14 H at 2.76 to 3.12 Å", "Al": "6 H at 1.69 to 1.81 Å [AlH₆ octahedron, angles 80 to 96°]", "H1": "2 Al at 1.78 and 1.81 Å (153° apart) and 2 Ra at 3.01 and 3.12 Å", "H2, H3, H4 and H5": "1 Al at 1.69 to 1.73 Å and 3 Ra at 2.76 to 3.07 Å"}, "shortest_distances_of_other_pairs_Å": {"Al–Al": 3.49, "Ra–Al": 3.57}, "lowest_mixture_of_other_formulas": [{"formula": "RaAl2H8", "space_group": "R-3m", "share_of_atoms": 0.524, "formation_energy_eV_per_atom": -0.254, "structure_is_by_analogy": true}, {"formula": "Ra2AlH7", "space_group": "C2/c", "share_of_atoms": 0.476, "formation_energy_eV_per_atom": -0.476, "structure_is_by_analogy": true}], "energy_above_that_mixture_meV_per_atom": -53}, "structure": {"cell": {"a": 9.403, "b": 7.2, "c": 5.186}, "sites": [["Ra", "4a", 0.1871, 0.1516, 0], ["Al", "4a", 0.0405, 0.6534, 0.0193], ["H", "4a", 0.0067, 0.5407, 0.3247], ["H", "4a", 0.0777, 0.7901, 0.7564], ["H", "4a", 0.0834, 0.8329, 0.2277], ["H", "4a", 0.1364, 0.3023, 0.5156], ["H", "4a", 0.2027, 0.5472, 0.0279]], "relaxed_in": "r²SCAN", "before_relaxation": {"source": "a guess, made by putting other elements into another crystal's structure, with its cell estimated from like compounds, by learned potentials and a fit to DFT's volumes", "space_group": "Pna2_1", "cell": {"a": 9.613, "b": 7.292, "c": 5.219}, "sites": [["Ra", "4a", 0.1856, 0.1398, 0], ["Al", "4a", 0.0419, 0.6503, 0.0173], ["H", "4a", 0.0115, 0.5341, 0.3189], ["H", "4a", 0.0778, 0.7883, 0.7576], ["H", "4a", 0.0909, 0.8222, 0.2241], ["H", "4a", 0.1285, 0.2907, 0.5229], ["H", "4a", 0.2012, 0.5469, 0.0158]]}}, "notes_on_the_results": {"notes": ["Through its 14 H, Ra shares faces with 6 Ra and 2 Al, and edges with 4 Ra and 5 Al. Through its 6 H, Al shares faces with 2 Ra, edges with 5 Ra, and corners with 2 Al (Al–H–Al 153°).", "The relaxed crystal is itself among the listed phases, one built by analogy with a form of BaAlH₅.", "No moments survive from a start with parallel spins.", "The band gap is indirect, from a point near k = (0, 0, 0.4) to a point near k = (0.5, 0.26, 0.06). The least direct gap lies at a point near k = (0, 0.08, 0.42). Here k is in the reciprocal axes of the conventional cell."]}, "run_times": {"relaxation_and_ground_state": ["The learned potential PET-MAD, first guess at the structure, which DFT may not use (28 atoms): 12 s on 4 vCPUs (AMD EPYC).", "r²SCAN single point, 2 runs (28 atoms): 17 s (24 k-points) and 2.2 min (36 k-points, spin-polarised) on 4 vCPUs (Intel Xeon).", "r²SCAN single point (28 atoms, 120 k-points): 5 s on 16 vCPUs (AMD EPYC).", "r²SCAN relaxation (28 atoms, 36 k-points, 8 steps): 24 s on 16 vCPUs (AMD EPYC).", "r²SCAN single point with band energies, 3 runs (28 atoms, 36 k-points): from 9 s (bands at 56 k-points) to 29 s (bands at 42 k-points) on 16 vCPUs, summing to 62 s.", "r²SCAN+SOC single point with band energies (28 atoms, 24 k-points, bands at 14 k-points): 64 s on 16 vCPUs (Intel Xeon).", "Together these used 52 vCPU-minutes."]}}